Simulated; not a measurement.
{"formula": "LaCu2Zn", "space_group": "R3m", "property": "plasma frequency and Fermi velocity", "method": {"name": "r²SCAN", "program": "The DFT code and BoltzTraP2 26.3.1", "known_error": "In our tests on 28 metals, its plasma frequencies missed the measured ones by 13% in the median and were mostly too high, most of all in the magnets Fe and FeSn, at 1.7 and 2.6 times the measured."}, "notes": ["BoltzTraP2 interpolated the bands from 299 irreducible k-points. The sums over the Fermi surface are at 300 K, without spin–orbit coupling. The plasma frequency is Drude's, unscreened. All electrons are taken to have one mean free path λ, which isn't calculated. Correlations that make electrons heavier are left out."], "caution": "The crystal's structure or ground state is in some doubt; see the notes after the results.", "structure": {"cell": {"a": 4.219, "c": 15.151}, "sites": [["La", "3a", 0, 0, 0], ["Cu", "3a", 0, 0, 0.1982], ["Cu", "3a", 0, 0, 0.5143], ["Zn", "3a", 0, 0, 0.8012]], "relaxed_in": "r²SCAN", "starting_structure": "a calculated one from the Alexandria database"}, "values": {"plasma_frequency_eV": 5.01, "rms_fermi_velocity_1e5_m_per_s": 4.79, "resistivity_times_mean_free_path_1e-16_ohm_m2": 10.4, "lowest_plasma_frequency_eV": 3.72, "highest_plasma_frequency_eV": 5.54, "resistivity_times_mean_free_path_along_best_axis_1e-16_ohm_m2": 8.99, "resistivity_times_mean_free_path_along_worst_axis_1e-16_ohm_m2": 15.1}, "ground_state": {"method": "r²SCAN", "program": "dft", "energy_above_hull_meV_per_atom": 61, "magnetic_order": "none"}, "notes_on_the_results": {"notes": ["The plasma frequency is 5.54 eV in the ab plane and 3.72 along c, with a root mean square of 5.01. On their own k-mesh, these sums have 0.82 states per eV and atom at the Fermi level.", "The resistivity times λ is 8.99 × 10⁻¹⁶ Ω m² in the ab plane and 15.1 along c, with a harmonic mean of 10.4.", "The remaining notes are on the crystal's structure and ground state.", "Another structure of this formula, one built by analogy with a form of LaMgCu₂, in space group P6_3/mmc, lies 44 meV per atom below the crystal."]}, "run_times": {"this_property": ["r²SCAN single point with band energies, 3 runs (4 atoms, 675 k-points): from 23 s (bands at 133 k-points) to 40 s (bands at 320 k-points) on 4 vCPUs (Intel Xeon), summing to 99 s.", "BoltzTraP2, band interpolation and Boltzmann transport, 2 runs (4 atoms, 3 bands): 13 s (299 irreducible k-points) and 14 s (133 irreducible k-points) on 4 vCPUs (AMD EPYC).", "Together these used 8.4 vCPU-minutes."]}}